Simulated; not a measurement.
{"formula": "Sc8FeAg2", "space_group": "C2/m", "property": "orbital make-up of the electronic states", "method": {"name": "r²SCAN, with Löwdin's projections of the states", "program": "our DFT code", "known_error": "In our tests on 61 crystals, our DFT code and VASP agreed within 0.05 eV on a centre and 1 point on a share nine times in ten, but another choice of orbitals often changes a share by 10 to 60% of itself, and typically moves a centre by 0.1 eV, or by 0.3 for an early metal's d and 0.7 for a metal's p."}, "notes": ["Our DFT code projects the states on free atoms' orbitals, made orthogonal by Löwdin's method, and our own script averages over energy, so counts and shares are approximate.", "A shell's centre is the mean energy of the middle 80% of its filled states, over all its element's atoms, and its marks are the means around their 10% and 90% points. Its count includes its share of the bonds, so a formally empty shell has one too.", "Energies are from the Fermi level, and states are counted down to −12 eV, or −17 for Sc 3d. A shell may have gaps between its marks, so its centre is a mean and needn't be a level. Weight in a distant band can pull a mark far out, and the centre too.", "Densities of states are of both spins, and are converged to about 5%, except beside narrow peaks and in dips. Those at the Fermi level are averaged over about 0.1 eV, so beside a steep edge they take in its tail.", "The rest of the states lies in shells that aren't named, such as most elements' outer s, or in no orbital, as between the atoms. Most metals' empty p shells aren't projected on, so their neighbours' counts and shares take in part of that weight.", "The d shell of Sc is wide enough to take in part of the neighbours' states, so its weight in the filled states and at the Fermi level can be too high.", "The remaining notes are on the crystal's structure and ground state.", "r²SCAN puts the magnetic metals Cr, Fe and Co too low in energy beside many of their compounds, so one that has been made can seem unstable, most of all where that element is among its competing phases.", "r²SCAN can give a metal moments that are too large, or that the real one lacks, and can choose the wrong order."], "caution": "The crystal's structure or ground state is in some doubt; see the notes after the results.", "structure": {"cell": {"a": 15.88, "b": 4.891, "c": 6.382, "beta": 109.68}, "sites": [["Sc", "4i", 0.094, 0, 0.4246], ["Sc", "4i", 0.1577, 0, 0.957], ["Sc", "4i", 0.3055, 0, 0.7141], ["Sc", "4i", 0.475, 0, 0.205], ["Fe", "2a", 0, 0, 0], ["Ag", "4i", 0.3179, 0, 0.301]], "relaxed_in": "r²SCAN", "starting_structure": "a calculated one from the Alexandria database"}, "values": {"filled_shells": {"Sc 3d": {"electrons_per_atom": 1.9, "centre_eV": -1.15, "lower_mark_eV": -3.3, "upper_mark_eV": -0.2}, "Fe 3d": {"electrons_per_atom": 7.0, "centre_eV": -1.53, "lower_mark_eV": -2.3, "upper_mark_eV": -0.7}, "Ag 4d": {"electrons_per_atom": 9.7, "centre_eV": -5.38, "lower_mark_eV": -5.5, "upper_mark_eV": -5.2}}, "states_at_the_fermi_level_per_eV_per_atom": 0.42, "mean_states_per_eV_per_atom_in_ranges_from_the_fermi_level": {"−1.5 to 0 eV": 1.02, "−0.3 to 0 eV": 0.85, "0 to 0.3 eV": 0.5, "0 to 1.5 eV": 1.29}, "shares_at_the_fermi_level_percent": {"Sc 3d": 71, "Fe 3d": 4, "Ag 4d": 1, "the rest": 24}, "states_at_the_fermi_level_per_eV_per_atom_of_its_element": {"Sc 3d": 0.41, "Fe 3d": 0.2, "Ag 4d": 0.03}}, "ground_state": {"method": "r²SCAN", "program": "our DFT code", "energy_above_hull_meV_per_atom": 29, "magnetic_order": "antiferromagnetic", "kind_of_order_is_decided_in_this_method": false}, "notes_on_the_results": {"notes": ["Within 1.5 eV of the Fermi level the density of states, per eV and atom and averaged over about 0.1 eV, is highest (1.82) at +1.25 eV. Within 1.5 eV of the Fermi level it is lowest (0.39) at +0.05 eV.", "The remaining notes are on the crystal's structure and ground state.", "The magnetic order is undecided, since the lowest states are too close to rank with confidence."]}, "run_times": {"this_property": ["Our DFT code, r²SCAN single point with density of states, 2 runs (22 atoms, 120 k-points, 693-point k-mesh for the density of states, spin-polarised): 3.1 to 4.8 min each on 16 vCPUs (AMD EPYC)."]}}